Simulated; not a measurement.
{"formula": "LaAgAl", "space_group": "Imm2", "property": "Bader charges", "method": {"name": "r²SCAN, with Bader's analysis of the density", "program": "our DFT code", "known_error": "In our tests on over 100 crystals, our DFT code's and VASP's mean charges of an element differed by 0.01 e in the median, and by about 0.3 e at most, in perchlorates, where our DFT code's match a calculation with all the electrons."}, "notes": ["Sites are numbered by element in the order of the structure's list, and are given only where an element's atoms differ by 0.05 e or more.", "A Bader charge is not an oxidation state: in a salt it's usually smaller, and in an alloy it also counts how the atoms share the space.", "Our own script averages the atoms' charges, and gives any maximum of the density on a bond between two like atoms of a non-metal or metalloid to those atoms.", "Electrons between the atoms, as in an electride, count as an atom's unless the density has a maximum there."], "caution": "The crystal's structure or ground state is in some doubt; see the notes after the results.", "structure": {"cell": {"a": 4.761, "b": 7.585, "c": 8.046}, "sites": [["La", "2a", 0, 0, 0], ["La", "2b", 0, 0.5, 0.0699], ["Ag", "4d", 0, 0.2143, 0.371], ["Al", "4d", 0, 0.3134, 0.7029]], "relaxed_in": "r²SCAN", "starting_structure": "a calculated one, made by putting other elements into a structure from the Materials Project or the Crystallography Open Database and relaxing it with the learned potential PET-OMat"}, "values": {"mean_charges_e": {"La": 1.38, "Ag": -1.28, "Al": -0.09}, "charges_of_unlike_sites_e": {"La1": 1.34, "La2": 1.41}, "mean_basin_volumes_Å3": {"La": 24.1, "Ag": 27.8, "Al": 20.8}}, "ground_state": {"method": "r²SCAN", "program": "our DFT code", "energy_above_hull_meV_per_atom": 0, "magnetic_order": "none"}, "notes_on_the_results": {"notes": ["The remaining notes are on the crystal's structure and ground state.", "Learned potentials relaxed some other structures of this formula and put them higher, and DFT didn't calculate them, so one may still be lower."]}, "run_times": {"this_property": ["Our DFT code, r²SCAN single point with Bader charges (6 atoms, 576 k-points): 26 s on 4 vCPUs (AMD EPYC)."]}}